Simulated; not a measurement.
{"material": "Ir(111) on C(110) (diamond structure)", "family": "metal films on covalent crystals", "design": {"metal": "Ir(111)", "substrate": "diamond(110)"}, "interface": "Ir(111) on C(110) (diamond structure)", "metal_structure": "fcc", "model": "A clean film on a clean face, at 0 K. It is strained to a common cell with at least six of its atoms to a layer, and never to a smaller one or a multiple of that, even where the two lattices match, so it usually meets the face at many different sites. The work of adhesion is the work to part them, or twice the metal's surface energy if that is less. The contact angle follows from it by the Young–Dupré equation.", "method": "r²SCAN+rVV10 with PAW at 450 eV, in the DFT code. The learned potential PET-MAD searched for the face's reconstruction and the film's placing, and DFT relaxed the lowest that it found, with the ceramic's lower half held and the film's outer layers rigid. There is no dipole correction. Each material's crystal and surface energy, and an insulator's band edges, were calculated once beforehand, and aren't among this design's timed runs.", "check_against_measurements": {"summary": "This method failed its check. The work of adhesion was compared with published wetting, mostly read at second hand. Nearly all is of liquid drops, whose works were divided by 0.78, the median ratio of the liquids' measured tensions to the calculated surface energies. On 27 pairs, changes were 0.65 J/m² off, where 0.45 was allowed and predicting none gives 0.61, and the values were 0.7 J/m² too high on average, perhaps because the measured faces were oxidised. Changes of metal on one crystal were 0.44 off, against 0.70, and changes of crystal 0.92, against 0.36. The angle was not scored, and the height and the barrier are unchecked. Only six of the listed crystals were compared, and no film of Sb, Bi or a compound.", "properties": {}}, "work_of_adhesion_J_per_m2": 4.79, "work_to_part_J_per_m2": 4.79, "work_to_part_before_sides_relax_J_per_m2": 6.13, "work_to_part_by_PET_MAD_J_per_m2": 3.97, "given_back_as_sides_relax_J_per_m2": {"film": 0.4, "ceramic": 0.93}, "contact_angle_degrees": 50, "metal_surface_energy_J_per_m2": 2.91, "ceramic_surface_energy_mean_of_both_faces_J_per_m2": 5.98, "first_layer_above_highest_ceramic_atom_angstrom": 1.9, "first_layer_to_nearest_ceramic_atom": {"Ir–C": {"least_angstrom": 2.07, "mean_angstrom": 2.11, "film_atoms": 11, "film_atoms_near_the_least": 11, "near_means_within_angstrom": 0.35}}, "in_the_top_angstrom_of_a_cell_of_the_bare_face": "4 C", "area_angstrom2": 71.6, "film_principal_strains": [0.0443, -0.0207], "angle_as_laid_between_film_shortest_in_plane_bond_and_face_shortest_repeat_degrees": 19.5, "k_mesh": [4, 3, 1], "electron_barrier_with_HSE06_edges_eV": 4.08, "ceramic_HSE06_gap_on_its_mesh_eV": 5.34, "barrier_range_over_the_middle_atoms_eV": 0.25, "barrier_definition": "The bulk's HSE06 conduction edge, lined up on the electrostatic potential at the slab's middle atoms, less the slab's r²SCAN+rVV10 Fermi level. The range is the span of those atoms' line-ups. That span is between single sites of a thin, relaxed slab, and isn't the mean's error. In 173 test designs the innermost atoms alone moved the mean by at most about 0.25 eV.", "bulk_HSE06_and_r2SCAN_edges_seconds_on_16_CPUs": 7, "structure_relaxed_by_PET_MAD": {"cell_angstrom": [[0.0, 7.116, 0.0], [-10.064, 0.0, 0.0], [0.0, 0.0, 26.943]], "elements": ["C", "C", "C", "C", "C", "C", "C", "C", "C", "C", "C", "C", "C", "C", "C", "C", "C", "C", "C", "C", "C", "C", "C", "C", "C", "C", "C", "C", "C", "C", "C", "C", "C", "C", "C", "C", "C", "C", "C", "C", "C", "C", "C", "C", "C", "C", "C", "C", "C", "C", "C", "C", "C", "C", "C", "C", "C", "C", "C", "C", "C", "C", "C", "C", "C", "C", "C", "C", "C", "C", "C", "C", "C", "C", "C", "C", "C", "C", "C", "C", "C", "C", "C", "C", "C", "C", "C", "C", "C", "C", "C", "C", "C", "C", "C", "C", "C", "C", "C", "C", "C", "C", "C", "C", "C", "C", "C", "C", "C", "C", "C", "C", "Ir", "Ir", "Ir", "Ir", "Ir", "Ir", "Ir", "Ir", "Ir", "Ir", "Ir", "Ir", "Ir", "Ir", "Ir", "Ir", "Ir", "Ir", "Ir", "Ir", "Ir", "Ir", "Ir", "Ir", "Ir", "Ir", "Ir", "Ir", "Ir", "Ir", "Ir", "Ir", "Ir", "Ir", "Ir", "Ir", "Ir", "Ir", "Ir", "Ir", "Ir", "Ir", "Ir", "Ir"], "positions_angstrom": [[-1.258, 2.775, 5.503], [-1.258, 6.333, 5.503], [-6.29, 2.775, 5.503], [-6.29, 6.333, 5.503], [-3.774, 2.775, 5.503], [-3.774, 6.333, 5.503], [-8.805, 2.775, 5.503], [-8.805, 6.333, 5.503], [-2.516, 7.011, 5.5], [-2.516, 3.453, 5.5], [-7.547, 7.011, 5.5], [-7.547, 3.453, 5.5], [-5.032, 7.011, 5.5], [-5.032, 3.453, 5.5], [-10.063, 7.011, 5.5], [-10.063, 3.453, 5.5], [-5.032, 0.923, 6.558], [-5.032, 4.481, 6.558], [-10.063, 0.923, 6.558], [-10.063, 4.481, 6.558], [-2.516, 0.923, 6.558], [-2.516, 4.481, 6.558], [-7.548, 0.923, 6.558], [-7.548, 4.481, 6.558], [-1.258, 1.745, 6.558], [-1.258, 5.303, 6.558], [-6.29, 1.745, 6.558], [-6.29, 5.303, 6.558], [-3.774, 1.745, 6.558], [-3.774, 5.303, 6.558], [-8.805, 1.745, 6.558], [-8.805, 5.303, 6.558], [-1.258, 2.672, 7.852], [-1.258, 6.23, 7.852], [-6.29, 2.672, 7.852], [-6.29, 6.23, 7.852], [-3.774, 2.672, 7.852], [-3.774, 6.23, 7.852], [-8.806, 2.672, 7.852], [-8.806, 6.23, 7.852], [-2.516, 7.113, 7.852], [-2.516, 3.555, 7.852], [-7.548, 7.113, 7.852], [-7.548, 3.555, 7.852], [-5.032, 7.113, 7.852], [-5.032, 3.555, 7.852], [-10.064, 7.113, 7.852], [-10.064, 3.555, 7.852], [-5.032, 0.89, 9.108], [-5.032, 4.448, 9.108], [0.0, 0.89, 9.108], [0.0, 4.448, 9.108], [-2.516, 0.89, 9.108], [-2.516, 4.448, 9.108], [-7.548, 0.89, 9.108], [-7.548, 4.448, 9.108], [-3.774, 1.779, 9.108], [-3.774, 5.337, 9.108], [-8.806, 1.779, 9.108], [-8.806, 5.337, 9.108], [-1.258, 1.779, 9.108], [-1.258, 5.337, 9.108], [-6.29, 1.779, 9.108], [-6.29, 5.337, 9.108], [-1.256, 2.687, 10.356], [-1.256, 6.225, 10.377], [-6.288, 2.671, 10.366], [-6.297, 6.216, 10.369], [-3.775, 2.681, 10.36], [-3.772, 6.232, 10.369], [-8.803, 2.674, 10.37], [-8.808, 6.213, 10.381], [-2.516, 7.111, 10.356], [-2.514, 3.574, 10.368], [-7.55, 7.1, 10.371], [-7.55, 3.554, 10.381], [-5.033, 7.104, 10.365], [-5.027, 3.566, 10.363], [-10.066, 7.106, 10.361], [-10.065, 3.567, 10.382], [-5.028, 0.893, 11.621], [-5.028, 4.496, 11.643], [-10.058, 0.908, 11.59], [-10.079, 4.454, 11.691], [-2.511, 0.922, 11.576], [-2.521, 4.486, 11.646], [-7.532, 0.88, 11.631], [-7.562, 4.433, 11.683], [-3.78, 1.757, 11.604], [-3.752, 5.346, 11.659], [-8.81, 1.743, 11.606], [-8.806, 5.313, 11.684], [-1.275, 1.781, 11.586], [-1.253, 5.35, 11.686], [-6.284, 1.734, 11.613], [-6.294, 5.311, 11.641], [-1.36, 2.672, 12.815], [-1.219, 6.374, 12.885], [-6.271, 2.677, 12.776], [-6.245, 6.215, 12.858], [-3.826, 2.707, 12.778], [-3.719, 6.351, 12.838], [-8.876, 2.598, 12.852], [-8.768, 6.289, 12.881], [-2.465, 7.205, 12.828], [-2.59, 3.551, 12.85], [-7.479, 7.081, 12.864], [-7.578, 3.402, 12.88], [-4.989, 7.057, 12.813], [-5.066, 3.484, 12.73], [-10.0, 7.168, 12.831], [-10.132, 3.452, 12.894], [-4.281, 7.092, 14.802], [-2.977, 11.47, 14.784], [-2.173, 8.731, 14.48], [-7.03, 7.749, 14.847], [-6.11, 5.262, 14.764], [-5.099, 9.737, 14.624], [-9.594, 8.339, 14.58], [-8.726, 5.771, 14.91], [-7.795, 10.392, 14.944], [-11.326, 6.286, 14.957], [-10.437, 10.893, 14.937], [-3.834, 8.608, 16.946], [-2.921, 6.02, 17.033], [-1.996, 10.513, 17.059], [-6.541, 9.253, 17.035], [-5.648, 6.664, 17.043], [-4.706, 11.183, 16.99], [-9.308, 9.872, 17.09], [-8.398, 7.316, 17.075], [-7.448, 11.819, 17.086], [-11.143, 7.954, 17.013], [-10.206, 5.343, 17.111], [-3.517, 10.127, 19.229], [-2.602, 7.539, 19.229], [-1.687, 4.951, 19.229], [-6.261, 10.774, 19.229], [-5.346, 8.186, 19.229], [-4.432, 5.598, 19.229], [-9.006, 11.421, 19.229], [-8.091, 8.833, 19.229], [-7.176, 6.245, 19.229], [-10.836, 9.48, 19.229], [-9.921, 6.892, 19.229], [-4.127, 7.108, 21.443], [-3.212, 11.636, 21.443], [-2.297, 9.048, 21.443], [-6.871, 7.755, 21.443], [-5.956, 5.167, 21.443], [-5.042, 9.695, 21.443], [-9.616, 8.402, 21.443], [-8.701, 5.814, 21.443], [-7.786, 10.342, 21.443], [-11.446, 6.461, 21.443], [-10.531, 10.989, 21.443]]}, "structure_relaxed_by_DFT": {"cell_angstrom": [[0.0, 7.116, 0.0], [-10.064, 0.0, 0.0], [0.0, 0.0, 26.943]], "elements": ["C", "C", "C", "C", "C", "C", "C", "C", "C", "C", "C", "C", "C", "C", "C", "C", "C", "C", "C", "C", "C", "C", "C", "C", "C", "C", "C", "C", "C", "C", "C", "C", "C", "C", "C", "C", "C", "C", "C", "C", "C", "C", "C", "C", "C", "C", "C", "C", "C", "C", "C", "C", "C", "C", "C", "C", "C", "C", "C", "C", "C", "C", "C", "C", "C", "C", "C", "C", "C", "C", "C", "C", "C", "C", "C", "C", "C", "C", "C", "C", "C", "C", "C", "C", "C", "C", "C", "C", "C", "C", "C", "C", "C", "C", "C", "C", "C", "C", "C", "C", "C", "C", "C", "C", "C", "C", "C", "C", "C", "C", "C", "C", "Ir", "Ir", "Ir", "Ir", "Ir", "Ir", "Ir", "Ir", "Ir", "Ir", "Ir", "Ir", "Ir", "Ir", "Ir", "Ir", "Ir", "Ir", "Ir", "Ir", "Ir", "Ir", "Ir", "Ir", "Ir", "Ir", "Ir", "Ir", "Ir", "Ir", "Ir", "Ir", "Ir", "Ir", "Ir", "Ir", "Ir", "Ir", "Ir", "Ir", "Ir", "Ir", "Ir", "Ir"], "positions_angstrom": [[-1.258, 2.775, 5.503], [-1.258, 6.333, 5.503], [-6.29, 2.775, 5.503], [-6.29, 6.333, 5.503], [-3.774, 2.775, 5.503], [-3.774, 6.333, 5.503], [-8.805, 2.775, 5.503], [-8.805, 6.333, 5.503], [-2.516, 7.011, 5.5], [-2.516, 3.453, 5.5], [-7.547, 7.011, 5.5], [-7.547, 3.453, 5.5], [-5.032, 7.011, 5.5], [-5.032, 3.453, 5.5], [-10.063, 7.011, 5.5], [-10.063, 3.453, 5.5], [-5.032, 0.923, 6.558], [-5.032, 4.481, 6.558], [-10.063, 0.923, 6.558], [-10.063, 4.481, 6.558], [-2.516, 0.923, 6.558], [-2.516, 4.481, 6.558], [-7.548, 0.923, 6.558], [-7.548, 4.481, 6.558], [-1.258, 1.745, 6.558], [-1.258, 5.303, 6.558], [-6.29, 1.745, 6.558], [-6.29, 5.303, 6.558], [-3.774, 1.745, 6.558], [-3.774, 5.303, 6.558], [-8.805, 1.745, 6.558], [-8.805, 5.303, 6.558], [-1.258, 2.672, 7.852], [-1.258, 6.23, 7.852], [-6.29, 2.672, 7.852], [-6.29, 6.23, 7.852], [-3.774, 2.672, 7.852], [-3.774, 6.23, 7.852], [-8.806, 2.672, 7.852], [-8.806, 6.23, 7.852], [-2.516, 7.113, 7.852], [-2.516, 3.555, 7.852], [-7.548, 7.113, 7.852], [-7.548, 3.555, 7.852], [-5.032, 7.113, 7.852], [-5.032, 3.555, 7.852], [-10.064, 7.113, 7.852], [-10.064, 3.555, 7.852], [-5.032, 0.89, 9.108], [-5.032, 4.448, 9.108], [0.0, 0.89, 9.108], [0.0, 4.448, 9.108], [-2.516, 0.89, 9.108], [-2.516, 4.448, 9.108], [-7.548, 0.89, 9.108], [-7.548, 4.448, 9.108], [-3.774, 1.779, 9.108], [-3.774, 5.337, 9.108], [-8.806, 1.779, 9.108], [-8.806, 5.337, 9.108], [-1.258, 1.779, 9.108], [-1.258, 5.337, 9.108], [-6.29, 1.779, 9.108], [-6.29, 5.337, 9.108], [-1.258, 2.684, 10.358], [-1.256, 6.228, 10.377], [-6.287, 2.669, 10.366], [-6.296, 6.216, 10.367], [-3.775, 2.68, 10.36], [-3.772, 6.232, 10.367], [-8.803, 2.672, 10.37], [-8.808, 6.215, 10.381], [-2.516, 7.112, 10.359], [-2.513, 3.572, 10.366], [-7.549, 7.101, 10.37], [-7.551, 3.553, 10.379], [-5.032, 7.103, 10.364], [-5.028, 3.562, 10.363], [-10.065, 7.108, 10.364], [-10.065, 3.566, 10.382], [-5.023, 0.89, 11.621], [-5.03, 4.494, 11.632], [-10.059, 0.91, 11.592], [-10.08, 4.458, 11.686], [-2.514, 0.922, 11.584], [-2.521, 4.486, 11.636], [-7.53, 0.878, 11.629], [-7.561, 4.436, 11.672], [-3.781, 1.759, 11.605], [-3.756, 5.34, 11.646], [-8.808, 1.744, 11.606], [-8.806, 5.317, 11.681], [-1.276, 1.781, 11.589], [-1.255, 5.353, 11.68], [-6.282, 1.731, 11.612], [-6.292, 5.311, 11.631], [-1.36, 2.677, 12.81], [-1.223, 6.366, 12.862], [-6.274, 2.676, 12.759], [-6.239, 6.207, 12.839], [-3.82, 2.713, 12.764], [-3.718, 6.326, 12.818], [-8.876, 2.616, 12.832], [-8.765, 6.284, 12.867], [-2.471, 7.192, 12.819], [-2.589, 3.558, 12.825], [-7.474, 7.079, 12.852], [-7.577, 3.414, 12.843], [-4.985, 7.048, 12.792], [-5.067, 3.487, 12.725], [-9.997, 7.166, 12.828], [-10.131, 3.465, 12.87], [-4.269, 7.09, 14.767], [-3.022, 11.498, 14.754], [-2.19, 8.795, 14.525], [-7.005, 7.737, 14.835], [-6.088, 5.249, 14.759], [-5.126, 9.723, 14.616], [-9.606, 8.334, 14.602], [-8.722, 5.76, 14.89], [-7.786, 10.377, 14.9], [-11.344, 6.291, 14.928], [-10.448, 10.912, 14.908], [-3.827, 8.605, 16.92], [-2.923, 6.012, 16.986], [-2.006, 10.513, 17.01], [-6.536, 9.253, 17.002], [-5.645, 6.67, 17.004], [-4.711, 11.195, 16.954], [-9.302, 9.873, 17.044], [-8.401, 7.322, 17.041], [-7.452, 11.818, 17.041], [-11.136, 7.954, 16.978], [-10.217, 5.344, 17.061], [-3.526, 10.141, 19.183], [-2.611, 7.554, 19.183], [-1.696, 4.966, 19.183], [-6.27, 10.788, 19.183], [-5.355, 8.201, 19.183], [-4.44, 5.613, 19.183], [-9.015, 11.435, 19.183], [-8.1, 8.848, 19.183], [-7.185, 6.26, 19.183], [-10.845, 9.494, 19.183], [-9.93, 6.907, 19.183], [-4.136, 7.122, 21.396], [-3.221, 11.651, 21.396], [-2.306, 9.063, 21.396], [-6.88, 7.769, 21.396], [-5.965, 5.182, 21.396], [-5.05, 9.71, 21.396], [-9.625, 8.416, 21.396], [-8.71, 5.829, 21.396], [-7.795, 10.357, 21.396], [-11.455, 6.476, 21.396], [-10.54, 11.004, 21.396]]}, "run_times": ["search of a film's placings with PET-MAD (156 atoms): 102 s on 16 vCPUs (AMD EPYC).", "r²SCAN+rVV10 relaxation of a slab, 5 runs (44 to 156 atoms): 47 to 565 s each on 16 vCPUs (Intel Xeon).", "r²SCAN+rVV10 levels of a slab (156 atoms): 70 s on 16 vCPUs (AMD EPYC)."]}